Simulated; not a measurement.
{"film": "amorphous Ga₂O₃", "defect": "none", "method": "Plane-wave PAW DFT in VASP 6.6.1, with the potentials In_d, Ga_d_GW, Zn, O and H, at 450 eV, in a periodic amorphous cell of about 72 metal atoms, made self-consistent at the one k-point (¼, ¼, ¼). Each run begins with a rough one in PBEsol, which in a charged cell gives a BRMIX warning, as it starts from neutral atoms. Every run is a single point at a structure that r²SCAN relaxed in our DFT code, in a cell that a learned potential had quenched. r²SCAN and LAK are meta-GGAs, and HSE06 is a screened hybrid. A shift is a core electron's binding energy, as XPS sees it, less its element's mean in the perfect cell. An initial-state shift has no hole, and is that of the depth of r²SCAN's 1s level, for the metals too. A shift with the hole comes from the cost in total energy of taking an electron from one atom's O 1s, In 3d, Ga 2p or Zn 2p shell and out of the cell, while the valence electrons relax, without spin, and the atoms and the other core electrons are held. That cost less the 1s level's depth is set against its mean over eight O, or two atoms of that metal, drawn at random from the perfect cell, and the difference is added to the initial-state shift. So a cell's drawn atoms of one element have the same mean shift in every method, and the methods' agreement on the metals is partly by construction. The crystals were relaxed in r²SCAN in VASP, and then run likewise. In, Ga and Zn count as bonded to O within 2.65, 2.35 and 2.5 Å, and to H within 2.45, 2.2 and 2.25, and H to O within 1.3.", "film's_making": "The film is modelled by 8 cubic, periodic and stoichiometric cells of 180 atoms, with no surface and no hydrogen of their own. A learned potential cooled each from a melt, at 10 K/ps from 1,900 to 700 K, at no pressure. r²SCAN relaxed the cells to zero pressure, though a cube keeps a shear stress of about 1 GPa, and aged them: it put a vacancy (neutral, and +2) or a proton at each O, or a hydride beside each metal atom, relaxed, undid that and relaxed again, and kept any form that was over 0.04 eV lower with no O–O or metal–metal bond. A wider search can still find lower ones. A sputtered or ALD film isn't made so, and its structure may differ.", "known_errors": "An initial-state shift can have the wrong sign beside a defect: in our first 450 or so defects, r²SCAN's hole added 0.4 to 1.0 eV at a hydroxyl, and took 0.3 to 1.0 eV from a metal with trapped electrons, 0.2 ± 0.1 from a hydride's metal and 0.1 ± 0.2 from an O beside a vacancy. Beside a charged defect that was alone, with no free carriers, the shifts would be roughly 0.2 eV higher for each positive charge and lower for each negative one, which can be 100% of them, and that isn't added. The few drawn atoms leave the zero of the shifts with a hole unsure by about 0.04 eV, or 8% of a shift of 0.5 eV. In five defects' cells, a cutoff of 600 eV or four k-points moved r²SCAN's shifts by at most 0.01 eV, or 2% of their mean size. Between gases, such shifts were within about 5% of those of PySCF with all electrons, though each metal had only two or three gases. No larger cell was tried, and no second code has repeated a film.", "lab_check": "Against hydroxyls' measured O 1s shifts in eight crystalline hydroxides and oxyhydroxides, r²SCAN's were 14% (0.16 eV) off on average, mostly too small, which passes our bar of 25%. LAK's and HSE06's were 12% off. In amorphous InGaZnO₄, ZnGa₂O₄ and ZnAl₂O₄, seven separations of O 1s from a metal's line, less the same in that metal's own oxide, were 92% (0.23 eV) off in r²SCAN, which misses that bar, though the sources themselves scatter by 0.1 to 0.3 eV. The shifts of metal–metal bonds in GaSe and InSe had the right sign and were 33% too small, but are too few for a test. No shift at a vacancy or a hydride was checked.", "series": "XPS shifts: perfect cells of amorphous Ga₂O₃", "cell": {"name": "cell 8", "atoms": "Ga72 O108", "side_Å": 12.96, "film's_density_g/cm³": 5.26}, "atoms": [{"line": "Ga 2p of atom 15", "neighbours": "O at 1.80, 1.83, 1.83 and 1.86 Å; nearest metal Ga at 3.00 Å", "initial-state_shift_in_r²SCAN_eV": 0.1, "shift_with_the_hole_eV": {"r²SCAN": 0.11, "LAK": 0.09, "HSE06": 0.11}}, {"line": "Ga 2p of atom 16", "neighbours": "O at 1.87, 1.93, 1.93, 1.95 and 1.97 Å; nearest metal Ga at 2.86 Å", "initial-state_shift_in_r²SCAN_eV": -0.11, "shift_with_the_hole_eV": {"r²SCAN": -0.12, "LAK": -0.1, "HSE06": -0.12}}, {"line": "O 1s of atom 80", "neighbours_(and_how_many_O_each_metal_has)": "Ga at 1.86 Å (5 O), Ga at 1.86 Å (4 O), Ga at 1.89 Å (5 O)", "initial-state_shift_in_r²SCAN_eV": -0.28, "shift_with_the_hole_eV": {"r²SCAN": -0.19, "LAK": -0.19, "HSE06": -0.18}}, {"line": "O 1s of atom 89", "neighbours_(and_how_many_O_each_metal_has)": "Ga at 1.90 Å (5 O), Ga at 1.90 Å (5 O), Ga at 1.95 Å (6 O)", "initial-state_shift_in_r²SCAN_eV": -0.47, "shift_with_the_hole_eV": {"r²SCAN": -0.55, "LAK": -0.56, "HSE06": -0.56}}, {"line": "O 1s of atom 102", "neighbours_(and_how_many_O_each_metal_has)": "Ga at 1.86 Å (4 O), Ga at 1.92 Å (5 O), Ga at 1.98 Å (6 O)", "initial-state_shift_in_r²SCAN_eV": -0.8, "shift_with_the_hole_eV": {"r²SCAN": -0.88, "LAK": -0.89, "HSE06": -0.9}}, {"line": "O 1s of atom 119", "neighbours_(and_how_many_O_each_metal_has)": "Ga at 1.84 Å (4 O), Ga at 1.94 Å (6 O), Ga at 2.02 Å (6 O), Ga at 2.22 Å (5 O)", "initial-state_shift_in_r²SCAN_eV": -0.12, "shift_with_the_hole_eV": {"r²SCAN": -0.13, "LAK": -0.15, "HSE06": -0.13}}, {"line": "O 1s of atom 129", "neighbours_(and_how_many_O_each_metal_has)": "Ga at 1.85 Å (4 O), Ga at 1.92 Å (5 O), Ga at 1.95 Å (5 O)", "initial-state_shift_in_r²SCAN_eV": -0.19, "shift_with_the_hole_eV": {"r²SCAN": -0.19, "LAK": -0.18, "HSE06": -0.18}}, {"line": "O 1s of atom 149", "neighbours_(and_how_many_O_each_metal_has)": "Ga at 1.83 Å (4 O), Ga at 1.85 Å (4 O), Ga at 1.85 Å (4 O)", "initial-state_shift_in_r²SCAN_eV": 0.47, "shift_with_the_hole_eV": {"r²SCAN": 0.63, "LAK": 0.64, "HSE06": 0.66}}, {"line": "O 1s of atom 155", "neighbours_(and_how_many_O_each_metal_has)": "Ga at 1.86 Å (4 O), Ga at 1.90 Å (5 O), Ga at 2.02 Å (6 O)", "initial-state_shift_in_r²SCAN_eV": 0.05, "shift_with_the_hole_eV": {"r²SCAN": -0.01, "LAK": 0.0, "HSE06": -0.02}}, {"line": "O 1s of atom 167", "neighbours_(and_how_many_O_each_metal_has)": "Ga at 1.85 Å (4 O), Ga at 1.88 Å (5 O), Ga at 2.01 Å (5 O)", "initial-state_shift_in_r²SCAN_eV": -0.08, "shift_with_the_hole_eV": {"r²SCAN": -0.1, "LAK": -0.09, "HSE06": -0.11}}], "initial-state_shifts_of_all_its_atoms_in_r²SCAN_eV": {"Ga": {"atoms": 72, "standard_deviation": 0.23, "least": -0.56, "most": 0.47, "mean_by_neighbours,_where_three_or_more_have_them": {"the 38 with 4 O": 0.07, "the 28 with 5 O": -0.05, "the 6 with 6 O": -0.22}}, "O": {"atoms": 108, "standard_deviation": 0.36, "least": -1.1, "most": 0.71, "mean_by_neighbours,_where_three_or_more_have_them": {"the 102 with Ga3": 0.01, "the 5 with Ga4": 0.0}}}, "mean_binding_energy_of_O_1s_less_a_metal_line's,_less_the_same_in_its_crystalline_oxide_eV": {"Ga 2p, against β-Ga₂O₃": {"r²SCAN": -0.12, "LAK": -0.1, "HSE06": -0.12}}, "mean_seconds_for_one_hole_on_16_vCPUs,_with_the_last_two_starting_from_r²SCAN's_orbitals": {"the start in PBEsol": 274, "r²SCAN": 347, "LAK": 333, "HSE06": 2602}, "run_times": ["r²SCAN ground state, with core levels and field gradients, in VASP (180 atoms): 736 s on 16 vCPUs (AMD EPYC).", "single points with a core hole in r²SCAN, then LAK, then HSE06, in VASP, 10 runs (180 atoms): 2,386 to 4,595 s each on 16 vCPUs (AMD EPYC, Intel Xeon).", "LAK ground state, with core levels and field gradients, in VASP (180 atoms): 647 s on 16 vCPUs (Intel Xeon).", "HSE06 ground state, with core levels and field gradients, in VASP (180 atoms): 3,949 s on 16 vCPUs (AMD EPYC)."]}